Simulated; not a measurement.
{"formula": "Rb3K3Se4S2", "space_group": "P-62m", "property": "spin–orbit splittings at the band edges", "method": {"name": "r²SCAN with spin–orbit coupling", "program": "dft", "known_error": "In our tests on 11 semiconductors with no atom heavier than tellurium, r²SCAN's split-off energies were typically 5% under the measured ones (in Carrier and Wei, arXiv:cond-mat/0403409), while its gaps are usually too narrow, and its spin splittings have had only one test against measurement (Sakano et al., arXiv:1205.3005)."}, "notes": ["The bands, and so the gap, were made self-consistent with spin–orbit coupling, with no atom moved.", "The remaining notes are on the crystal's structure and ground state.", "The gap in r²SCAN+rVV10 is typically 20 to 30% too narrow, by our tests."], "structure": {"cell": {"a": 8.868, "c": 6.12}, "sites": [["Rb", "3f", 0.3493, 0, 0], ["K", "3g", 0.699, 0, 0.5], ["Se", "4h", "1/3", "2/3", 0.3037], ["S", "2e", 0, 0, 0.1748]], "relaxed_in": "r²SCAN+rVV10", "starting_structure": "a calculated one from the Open Quantum Materials Database"}, "values": {"r²SCAN_gap_without_the_coupling_eV": 1.21, "r²SCAN_gap_with_the_coupling_eV": 1.1, "valence_top_at": "Γ", "conduction_bottom_at": "A", "valence_spin_splitting_meV": 0, "valence_spin_splitting_coefficient_α_eV_Å": "under 0.05", "conduction_spin_splitting_meV": 0, "conduction_spin_splitting_coefficient_α_eV_Å": "under 0.05"}, "ground_state": {"method": "r²SCAN+rVV10", "program": "dft", "energy_above_hull_meV_per_atom": 13, "magnetic_order": "none"}, "notes_on_the_results": {"notes": ["Without the coupling, neither edge is a threefold level that lies clear of the other bands, so no split-off energy is given.", "Spins at the valence edge: the band's two branches lie within 1 meV of each other. Near Γ they have no splitting that is linear in k, or one with a coefficient under 0.05 eV Å. The fit gives about 0.013, which is too small to be resolved here.", "Spins at the conduction edge: the band's two branches lie within 1 meV of each other. Near A they have no splitting that is linear in k, or one with a coefficient under 0.05 eV Å."]}, "run_times": {"this_property": ["r²SCAN single point, 2 runs (12 atoms): 15 s (36 k-points) and 18 s (150 k-points) on 4 vCPUs (AMD EPYC).", "r²SCAN single point with band energies (12 atoms, 36 k-points, bands at 44 k-points): 10 s on 16 vCPUs (AMD EPYC).", "r²SCAN single point with band energies (12 atoms, 36 k-points, bands at 12 k-points): 14 s on 4 vCPUs (AMD EPYC).", "r²SCAN+SOC single point with band energies (12 atoms, 36 k-points, with a search for the band edges over many further k-points): 39 s on 16 vCPUs (AMD EPYC).", "Together these used 16 vCPU-minutes."]}}